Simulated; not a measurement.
{"formula": "SrMg4Si2", "space_group": "P4_2/mnm", "property": "optical response and colour of a metal", "method": {"name": "r²SCAN", "program": "dft", "known_error": "In our tests on 21 metals, its reflectance near 633 nm missed the measured one by 4 percentage points in the median, but by 19 to 28 in copper, TiN and AuAl₂, and in an earlier test by 38 in VN."}, "notes": ["The spectrum is that of independent particles, without local fields or spin–orbit coupling. The free electrons' damping isn't calculated, but taken as 0.1 eV. The transitions between bands are smeared by 0.1 eV, and their lifetimes, which would smooth peaks and dips, are left out.", "A reflectance is a flat surface's at normal incidence, and the colour is that of its mirror reflection in daylight. They and ε are means over polarisations. The film is free-standing and has that mean ε, and the sunlight is AM1.5G. The sphere is far smaller than the wavelength, and a value for a range is a mean over photon energy.", "The lowest plasmon is taken as the first energy at which ε₁ rises through zero with an ε₂ under 2, or under 5 if that zero is sharp. The strongest peak of energy loss can lie far higher. Over 8 eV ε₁ often grazes zero, so the plasmon can be many eV wide, and another zero could have counted. Its energy hasn't been tested against measurement."], "structure": {"cell": {"a": 8.545, "c": 4.325}, "sites": [["Sr", "2a", 0, 0, 0], ["Mg", "8i", 0.1652, 0.5881, 0], ["Si", "4f", 0.2861, 0.2861, 0]], "relaxed_in": "r²SCAN", "starting_structure": "a calculated one from the Alexandria database"}, "values": {"unscreened_plasma_energy_of_free_electrons_eV": 3.03, "least_unscreened_plasma_energy_over_polarisations_eV": 2.7, "polarisation_of_plasmon_and_onset": "across c", "lowest_plasmon_eV": 12.6, "interband_onset_eV": null, "reflectance_percent": {"450 nm": 56, "550 nm": 57, "633 nm": 56, "650 nm": 56}, "permittivity_at_633_nm": {"ε1": 4.4, "ε2": 25}, "interband_ε2": {"0.5 eV": 41, "0.75 eV": 23, "1 eV": 17, "1.25 eV": 19, "1.5 eV": 22, "2 eV": 25, "3 eV": 16, "5 eV": 4.6}, "colour_CIELAB": {"L*": 80, "a*": -1, "b*": 1, "C*": 1}, "sunlight_absorbed_by_an_opaque_piece_percent": 46, "daylight_through_a_10_nm_film_percent": 19, "width_of_hyperbolic_range_eV": 0.0, "absorption_of_a_small_sphere_in_water_um2_per_um3": {"400 to 700 nm": 13, "700 to 1350 nm": 4.5}, "mean_interband_ε2_from_800_to_2500_nm": 22}, "ground_state": {"method": "r²SCAN", "program": "dft", "energy_above_hull_meV_per_atom": 33, "magnetic_order": "none"}, "notes_on_the_results": {"notes": ["The free electrons' plasma energy is 3.03 eV (3.2 across c and 2.7 along c). The plasmon is given for light polarised across c, where the crystal conducts best. That polarisation's ε₁ first rises through zero at 0.91 eV, but with an ε₂ of 22 that is too damped to count as a plasmon. The lowest zero that is sharp, or has little loss, is the plasmon at 12.60 eV.", "Up to 8 eV, the mean ε₂ of the transitions between bands has a local peak of 26 at 1.9 eV. For light polarised across c, the ε₂ of the transitions between bands is already over 1 at 0.3 eV, the lowest energy that is looked at, so no onset is given. A clear window, in which it stays under 1 just above the plasmon, is looked for only where the plasmon lies under 5 eV.", "At 633 nm, depending on the polarisation, it reflects 57% across c and 54% along c, a contrast of 3 points.", "The absorption of a small sphere of it in water has no strong, clear peak between 0.5 and 5 eV, but rises to 110 μm² per μm³ by 5 eV. The sphere's plasmon needs ε₁ near −3.5 and a small ε₂.", "From 1.96 eV to 2.54 eV, ε₁ is negative for one polarisation and positive for another, and that is the widest of several such stretches. But to count as hyperbolic it has to be larger in size than ε₂ in both, and no such range is 0.05 eV wide. Within that stretch it comes nearest at 2.36 eV, where ε is −5.0 + 20i across c and 5.9 + 24i along c."]}, "run_times": {"this_property": ["r²SCAN single point with independent-particle optics (14 atoms, 180 k-points, 45-point k-mesh for the optics, 159 bands, k·p interpolation between the k-points): 76 s on 4 vCPUs (AMD EPYC)."]}}